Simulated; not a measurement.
{"material": "amorphous Ta₅₈La₄₂ oxide", "nominal_atomic_percent": {"La": 13.64, "O": 67.53, "Ta": 18.83}, "how_its_cells_were_made": "The learned potential PET-MAD-S 1.6 cooled 6 melts of about 98 atoms (starting temperature 4300 to 4500 K) at 95 to 99 K/ps, with its pressure corrected to DFT's, to 45% of their starting temperature, and then to 300 K in a few ps. VASP, in r²SCAN+rVV10 without spin, then relaxed each glass's atoms and volume at 0 K. Springs kept the hot anions from pairing. So fast a quench leaves more disorder than a real glass has, and the composition may really crystallise or unmix.", "cell": "Number 6 of 6. One cell's values scatter about the glass's.", "atoms_in_the_cell": {"La": 14, "O": 66, "Ta": 18}, "structure": {"method": "A learned potential's quench, last relaxed in r²SCAN+rVV10 by our DFT code.", "cubic_cell_side_angstrom": 11.191, "positions_angstrom": {"La": [[1.24, 6.55, 10.25], [9.68, 5.66, 7.62], [6.15, 7.64, 7.52], [3.13, 7.94, 5.23], [6.17, 0.47, 9.89], [8.97, 8.7, 5.09], [8.78, 1.23, 7.14], [6.64, 10.34, 2.41], [1.57, 10.96, 10.59], [3.36, 1.76, 7.73], [8.53, 3.81, 4.45], [7.07, 3.54, 1.09], [2.82, 0.09, 3.54], [3.38, 4.9, 3.05]], "O": [[10.97, 1.49, 10.48], [2.58, 8.8, 2.8], [3.59, 1.46, 10.14], [11.1, 1.46, 6.92], [8.63, 10.59, 3.63], [6.63, 2.27, 8.34], [6.02, 3.7, 5.4], [5.1, 9.16, 5.81], [2.22, 5.75, 5.54], [1.83, 11.04, 8.28], [10.29, 7.47, 9.42], [1.09, 5.88, 7.99], [8.56, 11.08, 9.14], [3.54, 6.67, 0.74], [8.46, 2.12, 10.86], [5.57, 1.43, 0.9], [7.99, 5.64, 2.82], [10.36, 9.96, 10.56], [7.5, 10.13, 6.58], [4.55, 6.95, 3.68], [8.48, 7.21, 0.56], [3.95, 6.72, 7.12], [9.36, 4.49, 0.73], [7.43, 8.61, 9.58], [1.36, 6.79, 3.46], [10.53, 10.59, 5.28], [3.17, 5.29, 9.41], [5.33, 6.89, 9.75], [5.16, 11.02, 7.9], [4.63, 1.45, 5.92], [1.44, 3.82, 4.11], [0.83, 1.34, 3.67], [7.14, 2.31, 3.14], [5.67, 4.76, 2.97], [2.47, 1.07, 1.28], [7.0, 6.37, 5.45], [4.31, 10.27, 1.91], [5.35, 0.11, 4.11], [5.71, 8.43, 0.96], [10.76, 4.16, 5.83], [10.05, 7.8, 2.9], [7.14, 8.19, 3.39], [6.27, 5.72, 0.49], [7.09, 1.25, 5.57], [3.37, 4.05, 0.87], [10.6, 9.83, 7.73], [1.86, 9.77, 5.61], [10.53, 6.79, 5.6], [7.67, 10.73, 0.38], [1.59, 8.7, 0.55], [10.4, 5.06, 3.25], [8.67, 7.9, 7.43], [0.64, 4.33, 10.72], [3.64, 9.6, 10.59], [8.27, 3.66, 6.69], [4.46, 4.01, 7.55], [9.76, 3.75, 8.95], [1.97, 3.47, 6.8], [0.28, 10.04, 2.77], [0.13, 6.68, 1.11], [9.93, 1.96, 4.62], [4.13, 2.41, 3.12], [9.87, 0.76, 1.66], [5.28, 3.6, 10.61], [7.01, 5.42, 8.18], [2.01, 1.08, 5.79]], "Ta": [[3.85, 2.16, 0.67], [5.63, 2.15, 4.32], [10.31, 3.32, 10.6], [6.38, 6.49, 3.71], [3.67, 8.75, 1.02], [0.75, 8.25, 2.28], [2.76, 5.19, 7.38], [0.71, 2.49, 5.31], [10.29, 0.31, 3.49], [0.4, 5.54, 4.69], [6.75, 7.46, 10.98], [9.36, 8.99, 8.9], [5.83, 10.91, 6.12], [4.49, 5.32, 10.78], [9.3, 0.33, 11.04], [6.42, 3.85, 7.37], [0.78, 10.85, 6.7], [9.57, 6.21, 1.81]]}}, "density": {"method": "The volume that VASP's r²SCAN+rVV10 gave after the learned potential's quench.", "known_error": "It was 4% from the measured density (root mean square) in 45 oxide glasses and dense films.", "g_per_cm3": 7.41}, "thermal_conductivity": {"method": "Calculated by the harmonic theory of Allen and Feldman, in r²SCAN+rVV10 without spin, by our plane-wave PAW DFT code. That relaxed the cell's atoms again at its volume, to 0.003 eV/Å, and found its force constants by perturbation theory, at 500 eV and Γ. They were interpolated to 4×4×4 wavevectors, with the long-ranged forces of the Born charges. A mode's diffusivity sums its couplings to the others by the heat flux, and we gave that sum's delta function a Gaussian's standard deviation of 1 meV, which is four spacings of the lower half of the modes. The modes have Bose–Einstein statistics, and the structure is frozen at every temperature. Anharmonicity, the long free paths of sound waves, any electrons' heat and a film's interfaces are left out.", "known_error": "It usually reads low, and it failed its check on films. For about 55 bulk oxide glasses at room temperature, it gave a median 0.8 of the measured value, and 0.65 to 1.1 for eight in ten. About a quarter of those were measured as diffusivities, which we multiplied by our own heat capacities. For 19 oxide and nitride films the median was 0.8 too, but that range was 0.5 to 1.6, and it predicted the changes between one laboratory's films no better than assuming none. In–Zn and In–Ga–Zn oxides read 0.45 to 0.75, and no oxide of Hf or Zr could be checked. Other temperatures are nearly unchecked, and the cold values can be much lower still, as Si₃N₄'s was at 100 K.", "cautions": ["Some of these results are doubtful; see the notes after them."], "at_300_k_w_per_m_k": 0.714, "along_x_y_and_z_at_300_k_w_per_m_k": [0.725, 0.737, 0.68], "by_temperature_w_per_m_k": {"100 K": 0.387, "150 K": 0.511, "200 K": 0.602, "250 K": 0.667, "300 K": 0.714, "400 K": 0.772, "500 K": 0.805, "600 K": 0.825}, "notes_on_the_results": {"cautions": ["In this cell, some interpolated modes away from Γ are imaginary, and are left out."]}}, "dielectric_response": {"method": "Perturbation theory in r²SCAN+rVV10 by our DFT code, on a shifted 2×2×2 mesh, with the ions' part from the harmonic modes at Γ. One soft mode can dominate that part in a cell.", "known_error": "These weren't themselves checked against measurements. In 356 oxide cells both constants were a median 2% above those of a method in VASP, whose static constant erred by about 25% against measured oxides. That one was 1.6 to 1.8 times too high for five of nine films with much La or Zr, and only 0.4 to 0.6 of the four highest measured constants, those of Nb₂O₅, SrTa₂O₆, LaLuO₃ and a bismuth borate.", "electronic_dielectric_constant": 4.33, "static_dielectric_constant": 23.4, "mean_born_charges_e": {"La": 4.36, "O": -2.53, "Ta": 5.88}}, "run_times": ["r²SCAN+rVV10 relaxation, perturbation theory with a field and Allen–Feldman sums in our DFT code (98 atoms): 806 s on 16 vCPUs (AMD EPYC)."]}